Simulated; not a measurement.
{"what": "the Hf 4f, Al 2p and O 1s XPS lines at a defect", "defect": "a vacancy of O", "place": "0.3 Å into the amorphous Al₂O₃ from interface 2, amorphous HfO₂ over amorphous Al₂O₃", "stack": "amorphous HfO₂ on amorphous Al₂O₃", "series": ["XPS lines: the O vacancy in a stack of amorphous HfO₂ on amorphous Al₂O₃, by its depth at interface 2, amorphous HfO₂ over amorphous Al₂O₃"], "model": "The clean cell has 250 atoms and is 11.0 × 11.0 Å in the plane. It repeats 12 Å of amorphous HfO₂ and 11 Å of amorphous Al₂O₃, with no vacuum. The periodic stack has 12 Å of amorphous HfO₂ and 11 Å of amorphous Al₂O₃, with two abrupt interfaces and no hydrogen. Both glasses were melted and quenched together, with walls to keep their cations from mixing, on the learned potential NEP89, and then annealed on the learned potential PET-MAD, while a restraint kept the layers from polarising along the normal. This one was chosen from 8 that r²SCAN relaxed, by their energies, gaps, built-in fields and odd coordinations. r²SCAN aged it by keeping whichever of 210 local disturbances lowered it, and relaxed its atoms and its period at a fixed area. It is one model of many possible local structures.", "method": "XPS binding energies by ΔSCF in VASP 6.6.1, with plane waves to 420 eV and PAW potentials, in the screened hybrid HSE06, the meta-GGA r²SCAN and the GGA PBEsol, each self-consistent. A binding energy is the total energy with one core electron taken from one atom, less the ground state's, with the atoms held. The valence electrons relax about the hole. The hole is spherical and has no spin, and the other core electrons are frozen, so there are no multiplets, spin–orbit splittings, satellites or widths. The structures were relaxed beforehand in our DFT code's HSE06. The runs have the one k-point (¼, ¼, ¼). The electron leaves the cell, and the hole's periodic images are removed by this study's own solution of Komsa and Pasquarello's model, with the layers' calculated optical permittivities. That leaves a lone hole at its nearest interface, with the thick layer on each side going on for ever, and with any layer of under 8.5 Å between them as it is. No layer has free carriers. The defect has the lowest form that a search found near its site, from starts that were built by rule or proposed by learned potentials. It's named as it was built, and its bonds show what it became. Only a few of the added and near atoms have a hole. Most near ones were picked for a bond to an added atom or for the largest change of their potential in our DFT code, so they aren't typical. Each charge has the spin that a search for lower electronic states found in our DFT code, and keeps it with the hole. Of the charges that stayed at the defect, those given are up to three that HSE06 has lowest as the Fermi level crosses the gap of amorphous HfO₂, with the one at its top, and the neutral one of a bare O vacancy. None under −4 was tried, and those over +4 only for some impurities and added protons. The defect's own images are removed by that model too, with static permittivities, and its cell is lined up with the clean stack at the far atoms. The PAW files are Al_GW, Hf_sv_GW and O. VASP's warning from BRMIX comes once, as a charged cell's run starts from neutral atoms' densities, and is harmless there. Where mixing didn't settle, a run went on by direct minimisation, and any error from FEXCP is that first try's.", "known_errors": "Against measurements, this study's HSE06 values (r²SCAN's at metals) were off on average by 0.32 eV (28.4%) in 55 shifts of atoms at interfaces or defects (with the right sign in 50 of the 51 of 0.3 eV or more), 0.33 eV (12.1%) in 16 shifts between layers (with the right sign in 16 of the 16 of 0.3 eV or more) and 0.42 eV (42% of a typical shift of 1 eV) in 38 lines counted from another element's or from a metal's Fermi level. Our marks are 25% with nine right signs in ten for each of the first two groups, and 0.5 eV for the third. By those, the first misses. Without GeO₂'s values, whose miss led us to change Ge's PAW file, the first group was 0.29 eV (26.6%) off, and the first misses. 49 more measured values have no calculated one. A measured peak's assignment to a bonding is itself often inferred, and some were measured on another shell, as Ga's and Ge's 3d. Of the shifts in the first two groups, O's 12 were 0.50 eV (32.1%) off. As a test of the frozen core, HSE06's shifts between gas molecules were set against all-electron ΔSCF in PySCF: Hf 4f was, on average over 3 shifts, 0.29 eV (21%) too large; Al 2p was, on average over 2 shifts, 0.15 eV (12%) off; O 1s was, on average over 15 shifts, 0.02 eV (1%) off. In r²SCAN, a cell of twice the area moved six shifts in three clean stacks by up to 0.04 eV (4% of a shift of 1 eV), and a 4 × 4 mesh of k-points by up to 0.01. A shift between two layers includes this model's interface dipole. Its error can only be judged from the band offsets, which have the functional's own error too. In our DFT code's HSE06 its barrier for electrons from amorphous HfO₂ into amorphous Al₂O₃, as a mean over its interfaces, is 0.35 eV (126%) under the difference of their measured barriers on Si, and has the opposite sign, so which side's band edge is the higher is probably wrong here. Over this study's defects the size checks average 0.02, 0.03 and 0.07 eV at charges 0, ±1 and ±2 (about 9, 3 and 6% of the initial-state changes), though far-reaching forms have none. At ±3 and ±4, where few have one, the correction for the defect's images averages 0.4 eV (25%). No higher charge has one, so those are the least sure. ", "notes": ["With the defect in charge +2, the defect has rebonded, and left the site at which it was built; O97 lies 1.7 Å from its own site in the clean stack; O42 has moved onto the site of O230; 4 bonds beyond the defect's own atoms have formed or broken, so the changes include a rearrangement of the stack."], "conventions": "A shift is positive where the binding energy is higher, and counts from a layer's mean line in the clean stack: Hf 4f and O 1s from that of the amorphous HfO₂ and Al 2p and O 1s from that of the amorphous Al₂O₃. A mean line is that of the layer's regular inner atoms, with their mean initial state and the mean screening of up to three of them. A shift's initial-state part is that of the core's Kohn–Sham level in the ground state, and its final-state part is the rest, which comes from how the hole is screened. Where both layers have an element, each atom's shift counts from the layer in which it lies. No shift between the two layers is given, since this model's interface dipole is probably far from a real stack's. Each binding energy is calculated as a difference from the same line in a gas, and put on an absolute scale by the measured Al 2p at 79.33 eV in Al(C₅H₇O₂)₃ (as given in Schaaf, Lawrence Berkeley Laboratory preprint LBL-4176, 1975, on an old scale that is probably about 0.2 eV low) and O 1s at 539.9 eV in H₂O (as given in Huang, J. Chem. Theory Comput., 20, 7990, 2024). A shift uses no measured value. The valence edge of amorphous HfO₂ is its bulk's, at the layer's middle in the clean stack, in each functional's own bands, and a crystal's includes spin–orbit coupling. Its distance from this cell's last filled level is our DFT code's, with r²SCAN's for PBEsol. A measurement from the Fermi level is higher by that level's height over the edge. An IAO charge is an atom's charge in our DFT code's intrinsic atomic orbitals, in HSE06, without the hole. Atoms keep their numbers in the clean stack. A depth counts from the plane that divides two layers, which an interface's own atoms can lie on either side of. Interface 1 is amorphous HfO₂ under amorphous Al₂O₃. Interface 2 is amorphous HfO₂ over amorphous Al₂O₃. Added atoms follow the last. A change is an atom's binding energy with the defect, less its own in the clean stack. Places in Å count from the defect's centre, with z across the layers. In the model of the images the defect is three Gaussian charges of either sign, at that centre and 4 Å above and below it, which add up to its own and are fitted to the far atoms' levels. A size check is what a cell of twice the area, relaxed again, would add to a line's initial-state part, going by the potential at that atom in our DFT code's HSE06. The values don't include it.", "mean_lines_of_the_clean_stack": [{"line": "Hf 4f", "layer": "amorphous HfO₂", "inner_atoms": 21, "of_which_a_hole_counts_in_the_mean": 3, "shift_eV": "the zero", "Hf 4f binding energy from the valence edge of amorphous HfO₂, less that of gaseous HfF₄ from the vacuum, eV": {"HSE06": -11.55, "r²SCAN": -10.76, "PBEsol": -10.48}, "standard_deviation_of_their_initial_state_shifts_in_PBEsol_eV": 0.24, "slope_of_the_layer's_initial_state_shifts_along_z_in_PBEsol_eV_per_nm": 0.04, "part of the line that is screening by the other layers, in the continuum model, eV": 0.04}, {"line": "O 1s", "layer": "amorphous HfO₂", "inner_atoms": 39, "of_which_a_hole_counts_in_the_mean": 3, "shift_eV": "the zero", "O 1s binding energy from the valence edge of amorphous HfO₂, eV": {"HSE06": 527.45, "r²SCAN": 528.19, "PBEsol": 528.61}, "standard_deviation_of_their_initial_state_shifts_in_PBEsol_eV": 0.29, "slope_of_the_layer's_initial_state_shifts_along_z_in_PBEsol_eV_per_nm": 0.04, "part of the line that is screening by the other layers, in the continuum model, eV": 0.04}, {"line": "Al 2p", "layer": "amorphous Al₂O₃", "inner_atoms": 23, "of_which_a_hole_counts_in_the_mean": 3, "shift_eV": "the zero", "Al 2p binding energy on a scale that puts the mean O 1s line of the amorphous Al₂O₃ at 531 eV, eV": {"HSE06": 74.7, "r²SCAN": 74.63, "PBEsol": 74.56}, "standard_deviation_of_their_initial_state_shifts_in_PBEsol_eV": 0.25, "slope_of_the_layer's_initial_state_shifts_along_z_in_PBEsol_eV_per_nm": -0.36, "part of the line that is screening by the other layers, in the continuum model, eV": -0.05}, {"line": "O 1s", "layer": "amorphous Al₂O₃", "inner_atoms": 39, "of_which_a_hole_counts_in_the_mean": 3, "shift_eV": "the zero", "standard_deviation_of_their_initial_state_shifts_in_PBEsol_eV": 0.45, "slope_of_the_layer's_initial_state_shifts_along_z_in_PBEsol_eV_per_nm": -0.36, "part of the line that is screening by the other layers, in the continuum model, eV": -0.07}], "the_same_atoms_in_the_clean_stack": [{"atom": "Hf32", "place": "0.4 Å into the amorphous HfO₂ from interface 2", "bonds_angstrom": {"O42": 1.964, "O108": 2.013, "O187": 2.034, "O230": 2.089, "O105": 2.137, "O203": 2.394}, "iao_charge": 1.59, "Hf 4f shift, eV": {"HSE06": 0.14, "r²SCAN": 0.13, "PBEsol": 0.14}, "parts_of_PBEsol's_shift_eV": {"initial_state": -0.02, "final_state": 0.16}}, {"atom": "Al143", "place": "2.1 Å into the amorphous Al₂O₃ from interface 2", "bonds_angstrom": {"O230": 1.783, "O174": 1.791, "O239": 1.837, "O203": 1.959, "O68": 1.988}, "iao_charge": 1.3, "Al 2p shift, eV": {"HSE06": 0.14, "r²SCAN": 0.12, "PBEsol": 0.1}, "parts_of_PBEsol's_shift_eV": {"initial_state": 0.24, "final_state": -0.14}}, {"atom": "O97", "place": "4.1 Å into the amorphous HfO₂ from interface 2", "bonds_angstrom": {"Hf1": 2.034, "Hf10": 2.1, "Hf33": 2.151}, "bond_angles_degrees": [110, 122, 127], "iao_charge": -0.75, "O 1s shift, eV": {"HSE06": -0.45, "r²SCAN": -0.45, "PBEsol": -0.39}, "parts_of_PBEsol's_shift_eV": {"initial_state": -0.4, "final_state": 0.01}}, {"atom": "O68", "place": "1.8 Å into the amorphous Al₂O₃ from interface 2", "bonds_angstrom": {"Al122": 1.746, "Al135": 1.796, "Al143": 1.988}, "bond_angles_degrees": [93, 121, 135], "iao_charge": -0.91, "O 1s shift, eV": {"HSE06": 0.17, "r²SCAN": 0.16, "PBEsol": 0.13}, "parts_of_PBEsol's_shift_eV": {"initial_state": 0.15, "final_state": -0.02}}], "with_the_defect": [{"charge": "+2", "net_spin_moment_mu_B": 0, "Fermi levels at which our DFT code's HSE06 has it lowest of the charges that stayed at the defect, in eV over the valence edge of amorphous HfO₂ where that layer comes nearest, in a gap of 5.55 eV": [0.0, 4.77], "place": "0.3 Å into the amorphous Al₂O₃ from interface 2", "new_bonds_angstrom": {"Hf32–O97": 2.06, "Hf33–O53": 2.42, "Hf34–O68": 2.34, "O42–Al143": 1.85}, "broken_bonds_angstrom": {"Hf1–O42": 4.54, "Hf10–O42": 3.92, "Hf33–O97": 4.13, "Hf34–O214": 2.95}, "atoms_with_a_hole": [{"atom": "Hf32", "which": "2.2 Å from the defect's centre", "place": "0.7 Å into the amorphous HfO₂ from interface 2", "bonds_angstrom": {"O108": 1.989, "O97": 2.058, "O187": 2.065, "O42": 2.072, "O105": 2.114, "O203": 2.705}, "iao_charge": 1.66, "Hf 4f shift, eV": {"HSE06": 0.98, "r²SCAN": 0.94, "PBEsol": 0.91}, "parts_of_PBEsol's_shift_eV": {"initial_state": 0.77, "final_state": 0.14}, "change_eV": {"HSE06": 0.84, "r²SCAN": 0.81, "PBEsol": 0.77}, "parts_of_PBEsol's_change_eV": {"initial_state": 0.79, "final_state": -0.02}, "size_check_eV": 0.04}, {"atom": "Al143", "which": "1.7 Å from the defect's centre", "place": "2.0 Å into the amorphous Al₂O₃ from interface 2", "bonds_angstrom": {"O174": 1.786, "O203": 1.829, "O239": 1.847, "O42": 1.851, "O68": 2.188}, "iao_charge": 1.33, "Al 2p shift, eV": {"HSE06": 0.74, "r²SCAN": 0.7, "PBEsol": 0.66}, "parts_of_PBEsol's_shift_eV": {"initial_state": 0.79, "final_state": -0.13}, "change_eV": {"HSE06": 0.59, "r²SCAN": 0.58, "PBEsol": 0.56}, "parts_of_PBEsol's_change_eV": {"initial_state": 0.56, "final_state": 0.0}, "size_check_eV": 0.03}, {"atom": "O97", "which": "3.3 Å from the defect's centre", "place": "2.6 Å into the amorphous HfO₂ from interface 2", "bonds_angstrom": {"Hf32": 2.058, "Hf10": 2.11, "Hf1": 2.224}, "bond_angles_degrees": [97, 114, 147], "iao_charge": -0.79, "O 1s shift, eV": {"HSE06": 0.94, "r²SCAN": 0.91, "PBEsol": 0.85}, "parts_of_PBEsol's_shift_eV": {"initial_state": 0.83, "final_state": 0.02}, "change_eV": {"HSE06": 1.39, "r²SCAN": 1.36, "PBEsol": 1.25}, "parts_of_PBEsol's_change_eV": {"initial_state": 1.24, "final_state": 0.01}, "size_check_eV": 0.08}, {"atom": "O68", "which": "2.4 Å from the defect's centre", "place": "1.5 Å into the amorphous Al₂O₃ from interface 2", "bonds_angstrom": {"Al122": 1.788, "Al135": 1.872, "Al143": 2.188, "Hf34": 2.339}, "iao_charge": -0.88, "O 1s shift, eV": {"HSE06": 0.92, "r²SCAN": 0.86, "PBEsol": 0.82}, "parts_of_PBEsol's_shift_eV": {"initial_state": 1.07, "final_state": -0.25}, "change_eV": {"HSE06": 0.74, "r²SCAN": 0.71, "PBEsol": 0.69}, "parts_of_PBEsol's_change_eV": {"initial_state": 0.92, "final_state": -0.23}, "size_check_eV": 0.02}], "near_atoms_angstrom": {"O42": [-0.12, 0.06, 0.18], "Al143": [0.03, 0.0, -1.66], "Hf34": [-0.34, -1.75, 1.03], "Hf32": [-0.58, 1.89, 1.05], "O68": [0.44, -2.09, -1.15], "O203": [-0.13, 1.82, -1.62], "O187": [1.33, 2.28, 0.34], "O174": [-1.34, -0.82, -2.46], "O214": [-2.85, -0.21, 0.78], "O193": [1.28, -1.62, 2.13], "O239": [1.47, -0.03, -2.82], "O189": [-2.07, -2.53, -0.28], "O97": [-1.12, 1.19, 2.9], "O108": [-2.35, 2.36, 0.28], "O87": [-1.58, -1.51, 2.55], "O177": [3.28, 0.59, -0.71], "Al135": [-1.21, -2.57, -1.89]}, "PBEsol's initial-state changes of the near atoms' lines, with no hole, eV": {"O42 1s": 0.29, "Al143 2p": 0.56, "Hf34 4f": 0.17, "Hf32 4f": 0.79, "O68 1s": 0.92, "O203 1s": 0.04, "O187 1s": 0.2, "O174 1s": 0.48, "O214 1s": -0.08, "O193 1s": 0.32, "O239 1s": 0.31, "O189 1s": 0.2, "O97 1s": 1.24, "O108 1s": 0.28, "O87 1s": 0.2, "O177 1s": 0.38, "Al135 2p": 0.48}}, {"charge": "0", "net_spin_moment_mu_B": 0, "Fermi levels at which our DFT code's HSE06 has it lowest of the charges that stayed at the defect, in eV over the valence edge of amorphous HfO₂ where that layer comes nearest, in a gap of 5.55 eV": [4.79, 5.55], "place": "0.3 Å into the amorphous Al₂O₃ from interface 2", "new_bonds_angstrom": {"Hf34–O68": 2.66}, "atoms_with_a_hole": [{"atom": "Hf32", "which": "2.1 Å from the defect's centre", "place": "0.4 Å into the amorphous HfO₂ from interface 2", "bonds_angstrom": {"O42": 1.949, "O108": 2.014, "O187": 2.027, "O105": 2.156, "O203": 2.258}, "iao_charge": 1.4, "Hf 4f shift, eV": {"HSE06": -0.48, "r²SCAN": -0.47, "PBEsol": -0.39}, "parts_of_PBEsol's_shift_eV": {"initial_state": -0.24, "final_state": -0.15}, "change_eV": {"HSE06": -0.62, "r²SCAN": -0.61, "PBEsol": -0.53}, "parts_of_PBEsol's_change_eV": {"initial_state": -0.22, "final_state": -0.31}, "size_check_eV": 0.03}, {"atom": "Al143", "which": "1.6 Å from the defect's centre", "place": "1.9 Å into the amorphous Al₂O₃ from interface 2", "bonds_angstrom": {"O174": 1.82, "O239": 1.884, "O203": 1.958, "O68": 2.007}, "iao_charge": 0.86, "Al 2p shift, eV": {"HSE06": -0.55, "r²SCAN": -0.61, "PBEsol": -0.54}, "parts_of_PBEsol's_shift_eV": {"initial_state": 0.23, "final_state": -0.77}, "change_eV": {"HSE06": -0.7, "r²SCAN": -0.73, "PBEsol": -0.64}, "parts_of_PBEsol's_change_eV": {"initial_state": 0.0, "final_state": -0.64}, "size_check_eV": 0.02}, {"atom": "O97", "which": "4.9 Å from the defect's centre", "place": "4.1 Å into the amorphous HfO₂ from interface 2", "bonds_angstrom": {"Hf1": 2.032, "Hf10": 2.103, "Hf33": 2.189}, "bond_angles_degrees": [109, 125, 126], "iao_charge": -0.76, "O 1s shift, eV": {"HSE06": -0.43, "r²SCAN": -0.42, "PBEsol": -0.38}, "parts_of_PBEsol's_shift_eV": {"initial_state": -0.35, "final_state": -0.03}, "change_eV": {"HSE06": 0.02, "r²SCAN": 0.02, "PBEsol": 0.01}, "parts_of_PBEsol's_change_eV": {"initial_state": 0.05, "final_state": -0.04}, "size_check_eV": 0.02}, {"atom": "O68", "which": "2.4 Å from the defect's centre", "place": "1.5 Å into the amorphous Al₂O₃ from interface 2", "bonds_angstrom": {"Al122": 1.781, "Al135": 1.843, "Al143": 2.007, "Hf34": 2.66}, "iao_charge": -0.89, "O 1s shift, eV": {"HSE06": 0.27, "r²SCAN": 0.26, "PBEsol": 0.24}, "parts_of_PBEsol's_shift_eV": {"initial_state": 0.6, "final_state": -0.36}, "change_eV": {"HSE06": 0.1, "r²SCAN": 0.1, "PBEsol": 0.1}, "parts_of_PBEsol's_change_eV": {"initial_state": 0.45, "final_state": -0.35}, "size_check_eV": 0.01}], "near_atoms_angstrom": {"Al143": [0.07, -0.05, -1.59], "Hf34": [-0.61, -1.31, 1.13], "Hf32": [-0.49, 1.9, 0.7], "O68": [0.44, -1.99, -1.22], "O42": [-0.74, 0.65, 2.18], "O203": [-0.14, 1.89, -1.53], "O187": [1.45, 2.29, 0.27], "O193": [1.17, -1.49, 1.99], "O214": [-2.78, -0.21, 0.79], "O174": [-1.34, -0.77, -2.49], "O239": [1.47, 0.04, -2.84], "O189": [-2.08, -2.43, -0.25], "Al135": [-1.21, -2.51, -1.86], "O108": [-2.37, 2.42, 0.18], "O177": [3.33, 0.63, -0.71], "Hf30": [3.01, 1.43, 1.13], "Al141": [1.22, 3.11, -1.36], "O97": [-1.63, 1.38, 4.38]}, "PBEsol's initial-state changes of the near atoms' lines, with no hole, eV": {"Al143 2p": 0.0, "Hf34 4f": -0.03, "Hf32 4f": -0.22, "O68 1s": 0.45, "O42 1s": 0.03, "O203 1s": 0.27, "O187 1s": 0.06, "O193 1s": 0.05, "O214 1s": -0.09, "O174 1s": 0.12, "O239 1s": -0.1, "O189 1s": -0.05, "Al135 2p": 0.14, "O108 1s": -0.1, "O177 1s": -0.05, "Hf30 4f": -0.03, "Al141 2p": 0.07}}], "agreement_of_the_functionals_on_the_changes": {"margin": 0.1, "all methods": {"on_each_atom's_sign": {"agree": 6, "disagree": 0, "too_close_to_tell": 2}, "on_each_pair's_order": {"agree": 25, "disagree": 0, "too_close_to_tell": 3}}, "r²SCAN against HSE06": {"on_each_atom's_sign": {"agree": 6, "disagree": 0, "too_close_to_tell": 2}, "on_each_pair's_order": {"agree": 25, "disagree": 0, "too_close_to_tell": 3}, "mean_difference": -0.015, "mean_absolute_difference_as_percent_of_the_mean_size": 2.8, "mean_absolute_difference_in_changes_between_atoms_as_percent_of_their_mean_size": 2.2}, "PBEsol against HSE06": {"on_each_atom's_sign": {"agree": 6, "disagree": 0, "too_close_to_tell": 2}, "on_each_pair's_order": {"agree": 25, "disagree": 0, "too_close_to_tell": 3}, "mean_difference": -0.0187, "mean_absolute_difference_as_percent_of_the_mean_size": 9.0, "mean_absolute_difference_in_changes_between_atoms_as_percent_of_their_mean_size": 9.9}}, "median minutes for one hole on 32 CPUs, with each functional starting from the last one's orbitals": {"PBEsol": 4.6, "r²SCAN": 4.3, "HSE06": 28.5}, "run_times": ["single points of the ground state in VASP, in PBEsol, then r²SCAN, then HSE06, 3 runs (249 to 250 atoms): 2,597 to 3,516 s each on 32 vCPUs (AMD EPYC, Intel Xeon).", "single points with a core hole in VASP, in PBEsol, then r²SCAN, then HSE06, 24 runs (249 to 250 atoms): 1,602 to 3,916 s each on 32 vCPUs (AMD EPYC, Intel Xeon)."]}